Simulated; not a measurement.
{"material": "amorphous SiO₂/largely crystalline HfO₂ with an oxide layer of Cs", "family": "dipole layers between amorphous silica and largely crystalline hafnia", "design": {"dopant": "Cs", "codopant": null, "share": 50}, "added_cations_1e14_per_cm2": {"Cs": 7.26}, "method": "Learned potentials made this structure. NEP89 quenched the two films, and PET-MAD relaxed them, and then, with every mass set to 25 u, melted the middle of the stack at 5000 K, held it at 3200 K for 4.5 ps, cooled it to 1400 K in 9 ps and then to 100 K, and relaxed it. r²SCAN at 500 eV (PAW, Γ point, dipole correction) then relaxed it for up to 12 steps, towards 0.12 eV/Å. Atoms tagged 0 stayed where the potentials put them, and those tagged 2 moved as one body. The undoped stacks' and crystalline oxides' values were calculated beforehand in the DFT code, with the same PAW files. A threshold shift is the vacuum step of a blank, which is the same stack with a layer of HfO₂, less this stack's.", "check_against_measurements": "This method missed its check: for six elements, differences between mean shifts were 0.32 V off, where 0.25 was allowed and predicting no change gives 0.44. That supports a large change's direction, and not its size. The other quantities are unchecked. No measured shift was compared for Cs.", "limits": "There is no silicon channel, gate metal or fixed charge, and the layer was put at the interface by hand. The potentials have no explicit long-range electrostatics. PET-MAD's energies favour large dipoles more than r²SCAN's do, so it probably exaggerates differences between layers. The slab's free faces can set its gap. The melt's height is fixed by an assumed volume for each oxide, which the added thickness mostly repeats.", "note": "This is one small glass. Its step scatters from glass to glass by 0.6 to 1.2 V, depending on the layer, so only the mean of many is a prediction. A state's shares are as the DFT code divides it among the atoms, and another division would give other shares.", "zero_of_the_shifts": "The blank only adds HfO₂ to HfO₂, which should shift nothing, yet its vacuum step lies 0.26 ± 0.05 V from that of the stack with no layer, for an unknown cause. So the zero of these shifts is unsure by about that much, and those from the blank were mostly more negative than the measured ones.", "threshold_shift_of_all_cells_V": {"mean": -2.41, "standard_error": 0.131, "cells": 118, "mean_from_the_stack_with_no_layer": -2.133}, "r2SCAN": {"vacuum_step_hafnia_less_silica_eV": 2.216, "slab_gap_eV": 1.963, "highest_filled_state_shares": {"O": 0.95, "Si": 0.0, "Hf": 0.05, "Cs": 0.0}, "lowest_empty_state_shares": {"O": 0.69, "Si": 0.27, "Hf": 0.0, "Cs": 0.03}, "threshold_shift_V": -2.989, "largest_force_left_eV_per_angstrom": 0.088, "dopants": {"Cs": {"effective_coordination_number": 4.81, "oxygen_bond_angstrom": 3.046, "share_of_its_oxygens_on_Si": 0.4, "share_of_its_oxygens_on_Hf": 0.6}}, "Si_O_Si_bridges": 47, "oxygens_on_one_Si": 2, "O_O_bonds": 0}, "structure_from_the_learned_potentials": {"cell_angstrom": [10.5, 10.5, 31.0], "elements": "O O O O O O Si O O O O Si O Si O O O O O O Si Si O O O Si O O Si Si O O Si O O O Si Si O O O Si O Si O Si O O O O O Si Si Si O O Si Si O Si O Si O Si O O O Si O O O Si O O O Hf O O O Hf Hf Hf O O O Hf Hf O O O O O O O O O O O Hf O O Hf O Hf O Hf O O Hf Hf O O Hf O O Hf Hf Hf O O O O O Hf Hf Hf O O O O O O Hf O O O Hf Hf O O Hf Hf O O Cs Cs Cs O O Cs O O Cs Cs Cs Cs", "tags": "100011010110110101000100011010111101001101001011100110001101101100100010121122221211212212122221111112212112212121122112222121111212211211122212111111111111", "positions_angstrom": [[10.211, 5.572, 12.98], [0.661, 9.747, 8.414], [6.392, 0.08, 6.149], [7.056, 6.276, 8.039], [1.753, 0.933, 13.181], [6.605, 4.532, 10.02], [3.548, 4.322, 8.661], [7.54, 9.671, 11.065], [1.014, 5.761, 5.791], [2.265, 8.576, 10.341], [2.037, 9.437, 15.182], [2.032, 4.522, 6.09], [3.772, 6.871, 11.897], [6.374, 8.932, 10.094], [0.21, 8.219, 6.296], [8.744, 2.144, 9.751], [8.786, 9.761, 7.139], [3.619, 5.296, 9.927], [6.623, 9.384, 8.563], [3.448, 2.837, 9.308], [7.683, 5.137, 8.97], [1.902, 9.79, 13.682], [4.848, 4.446, 7.692], [6.923, 8.059, 6.214], [3.56, 4.6, 5.438], [10.134, 6.583, 9.721], [5.041, 4.463, 12.06], [0.083, 6.417, 8.202], [1.694, 9.937, 9.627], [8.781, 2.547, 8.163], [7.006, 7.464, 10.474], [2.266, 4.67, 12.205], [3.51, 8.395, 11.388], [3.164, 9.237, 12.735], [0.452, 0.403, 6.036], [10.33, 3.576, 11.37], [10.4, 6.648, 6.592], [6.131, 1.59, 6.716], [0.82, 5.98, 10.624], [8.615, 7.71, 12.697], [1.228, 3.154, 5.641], [0.648, 4.916, 11.828], [7.602, 1.926, 7.276], [0.953, 1.858, 6.602], [9.645, 8.057, 10.25], [5.069, 4.354, 6.085], [8.84, 5.656, 9.996], [4.87, 9.032, 10.702], [7.446, 5.449, 12.607], [2.431, 1.623, 7.212], [10.278, 2.245, 7.656], [0.496, 0.501, 12.191], [9.048, 2.553, 11.289], [3.51, 1.493, 8.404], [5.62, 2.829, 5.764], [5.017, 1.381, 7.87], [8.318, 8.194, 11.204], [6.674, 4.428, 11.642], [8.871, 6.285, 6.106], [3.668, 5.289, 11.539], [0.93, 0.426, 10.651], [7.275, 6.494, 6.447], [8.538, 6.193, 14.959], [8.705, 6.212, 13.415], [2.263, 4.556, 7.702], [8.531, 4.134, 8.031], [9.578, 1.306, 12.219], [10.399, 9.663, 6.968], [6.222, 5.468, 5.692], [3.064, 0.186, 9.213], [4.096, 5.137, 17.528], [7.186, 9.444, 7.028], [2.257, 6.409, 19.788], [4.056, 10.238, 25.55], [4.32, 1.339, 21.872], [9.121, 7.879, 21.38], [9.292, 2.591, 23.548], [7.552, 7.798, 25.504], [7.558, 10.24, 25.552], [5.804, 3.839, 25.132], [7.886, 0.187, 20.158], [7.555, 1.18, 24.027], [5.843, 0.903, 15.736], [9.253, 1.764, 19.857], [4.054, 2.545, 25.499], [6.216, 0.956, 17.634], [4.059, 6.425, 24.026], [9.305, 0.061, 23.738], [4.463, 0.055, 18.266], [4.053, 4.988, 25.558], [5.413, 6.913, 19.558], [2.298, 2.585, 23.547], [0.559, 4.985, 25.562], [9.3, 7.839, 23.546], [5.807, 0.062, 23.735], [7.583, 10.168, 18.204], [0.572, 7.053, 21.795], [4.274, 9.033, 21.213], [4.081, 5.468, 19.382], [7.55, 6.654, 21.914], [9.676, 9.61, 20.439], [5.808, 9.09, 25.124], [5.801, 2.588, 23.544], [5.884, 2.658, 21.387], [7.554, 4.99, 25.562], [9.257, 2.864, 21.556], [10.152, 2.671, 15.922], [0.549, 2.543, 25.502], [9.302, 3.84, 25.136], [5.778, 7.656, 21.38], [5.807, 5.309, 23.742], [6.05, 1.278, 19.853], [7.555, 6.428, 24.032], [4.024, 6.555, 21.886], [10.444, 4.263, 18.464], [2.309, 9.087, 25.125], [0.559, 6.422, 24.03], [0.701, 0.622, 20.082], [9.478, 6.806, 19.727], [2.314, 7.834, 23.54], [7.548, 2.546, 25.505], [4.062, 7.796, 25.498], [9.307, 5.312, 23.75], [2.485, 7.851, 21.401], [4.055, 1.176, 24.024], [0.422, 5.494, 19.966], [7.554, 3.794, 21.181], [7.271, 8.998, 21.029], [0.322, 1.372, 21.903], [0.564, 7.793, 25.496], [0.124, 4.271, 21.378], [2.307, 5.307, 23.74], [9.306, 9.091, 25.13], [1.993, 9.51, 20.321], [0.232, 0.827, 18.085], [0.557, 10.234, 25.555], [9.632, 2.492, 17.729], [3.878, 0.309, 20.173], [7.611, 2.473, 17.532], [2.303, 0.059, 23.736], [0.554, 1.175, 24.029], [2.305, 3.838, 25.132], [2.416, 1.542, 19.719], [5.808, 7.837, 23.54], [5.075, 1.106, 12.936], [8.682, 0.242, 14.954], [10.446, 8.556, 17.48], [4.811, 3.922, 20.31], [7.62, 1.296, 21.93], [6.266, 4.107, 15.407], [7.578, 3.038, 11.914], [0.434, 9.505, 12.883], [2.609, 1.717, 16.641], [7.456, 5.238, 18.601], [0.978, 5.116, 15.734], [4.52, 8.209, 16.57]]}, "structure_after_r2SCAN": {"cell_angstrom": [10.5, 10.5, 31.0], "elements": "O O O O O O Si O O O O Si O Si O O O O O O Si Si O O O Si O O Si Si O O Si O O O Si Si O O O Si O Si O Si O O O O O Si Si Si O O Si Si O Si O Si O Si O O O Si O O O Si O O O Hf O O O Hf Hf Hf O O O Hf Hf O O O O O O O O O O O Hf O O Hf O Hf O Hf O O Hf Hf O O Hf O O Hf Hf Hf O O O O O Hf Hf Hf O O O O O O Hf O O O Hf Hf O O Hf Hf O O Cs Cs Cs O O Cs O O Cs Cs Cs Cs", "tags": "100011010110110101000100011010111101001101001011100110001101101100100010121122221211212212122221111112212112212121122112222121111212211211122212111111111111", "positions_angstrom": [[10.191, 5.56, 12.988], [0.661, 9.747, 8.414], [6.392, 0.08, 6.149], [7.056, 6.276, 8.039], [1.696, 0.93, 13.187], [6.604, 4.527, 10.006], [3.548, 4.322, 8.661], [7.541, 9.667, 11.044], [1.014, 5.761, 5.791], [2.262, 8.56, 10.304], [2.032, 9.409, 15.154], [2.032, 4.522, 6.09], [3.757, 6.883, 11.87], [6.367, 8.933, 10.102], [0.21, 8.219, 6.296], [8.74, 2.142, 9.736], [8.786, 9.761, 7.139], [3.612, 5.315, 9.903], [6.623, 9.384, 8.563], [3.448, 2.837, 9.308], [7.683, 5.137, 8.97], [1.873, 9.782, 13.668], [4.848, 4.446, 7.692], [6.923, 8.059, 6.214], [3.56, 4.6, 5.438], [10.131, 6.584, 9.729], [5.03, 4.483, 12.028], [0.083, 6.417, 8.202], [1.693, 9.936, 9.636], [8.781, 2.547, 8.163], [6.995, 7.461, 10.451], [2.262, 4.669, 12.178], [3.497, 8.41, 11.376], [3.14, 9.275, 12.686], [0.452, 0.403, 6.036], [10.327, 3.578, 11.346], [10.4, 6.648, 6.592], [6.131, 1.59, 6.716], [0.802, 5.984, 10.639], [8.642, 7.687, 12.648], [1.228, 3.154, 5.641], [0.634, 4.913, 11.85], [7.602, 1.926, 7.276], [0.953, 1.858, 6.602], [9.624, 8.064, 10.196], [5.069, 4.354, 6.085], [8.839, 5.655, 9.984], [4.857, 9.029, 10.669], [7.442, 5.459, 12.579], [2.431, 1.623, 7.212], [10.278, 2.245, 7.656], [0.468, 0.484, 12.184], [9.043, 2.559, 11.284], [3.51, 1.493, 8.404], [5.62, 2.829, 5.764], [5.017, 1.381, 7.87], [8.314, 8.19, 11.184], [6.668, 4.428, 11.64], [8.871, 6.285, 6.106], [3.655, 5.298, 11.526], [0.931, 0.431, 10.642], [7.275, 6.494, 6.447], [8.482, 6.258, 14.949], [8.694, 6.215, 13.42], [2.263, 4.556, 7.702], [8.531, 4.134, 8.031], [9.557, 1.295, 12.179], [10.399, 9.663, 6.968], [6.222, 5.468, 5.692], [3.064, 0.186, 9.213], [4.021, 5.406, 17.584], [7.186, 9.444, 7.028], [2.215, 6.683, 19.794], [4.017, 10.48, 25.542], [4.293, 1.578, 21.838], [9.068, 8.141, 21.394], [9.253, 2.834, 23.541], [7.513, 8.04, 25.497], [7.519, 10.483, 25.545], [5.764, 4.081, 25.125], [7.853, 0.445, 20.166], [7.516, 1.423, 24.02], [5.813, 1.183, 15.734], [9.23, 2.031, 19.825], [4.014, 2.788, 25.492], [6.189, 1.201, 17.659], [4.019, 6.668, 24.019], [9.266, 0.304, 23.731], [4.443, 0.288, 18.264], [4.013, 5.231, 25.55], [5.383, 7.167, 19.551], [2.259, 2.827, 23.54], [0.519, 5.227, 25.555], [9.261, 8.081, 23.539], [5.768, 0.305, 23.728], [7.533, 10.395, 18.176], [0.522, 7.294, 21.775], [4.228, 9.28, 21.207], [4.037, 5.73, 19.455], [7.508, 6.913, 21.892], [9.628, 9.855, 20.398], [5.768, 9.333, 25.117], [5.762, 2.831, 23.537], [5.864, 2.902, 21.399], [7.514, 5.232, 25.554], [9.242, 3.108, 21.563], [10.21, 2.983, 15.942], [0.509, 2.785, 25.495], [9.263, 4.082, 25.129], [5.742, 7.919, 21.39], [5.768, 5.552, 23.735], [6.049, 1.576, 19.801], [7.516, 6.671, 24.025], [3.984, 6.799, 21.853], [10.423, 4.552, 18.486], [2.27, 9.33, 25.118], [0.52, 6.665, 24.022], [0.651, 0.861, 20.064], [9.414, 7.064, 19.734], [2.275, 8.077, 23.533], [7.508, 2.789, 25.498], [4.023, 8.038, 25.49], [9.267, 5.555, 23.742], [2.447, 8.111, 21.417], [4.016, 1.419, 24.017], [0.38, 5.787, 20.012], [7.533, 4.032, 21.201], [7.228, 9.258, 21.01], [0.282, 1.6, 21.874], [0.524, 8.036, 25.489], [0.09, 4.526, 21.386], [2.268, 5.549, 23.732], [9.267, 9.334, 25.122], [1.954, 9.767, 20.321], [0.168, 1.065, 18.03], [0.517, 10.476, 25.548], [9.63, 2.79, 17.746], [3.819, 0.551, 20.176], [7.622, 2.707, 17.475], [2.264, 0.301, 23.729], [0.515, 1.417, 24.022], [2.265, 4.081, 25.125], [2.366, 1.775, 19.661], [5.769, 8.08, 23.533], [5.06, 1.141, 13.17], [8.723, 0.707, 15.081], [10.176, 8.792, 17.516], [4.795, 4.174, 20.327], [7.587, 1.525, 21.906], [6.094, 4.376, 15.565], [7.574, 3.042, 11.881], [0.427, 9.475, 12.831], [2.547, 1.835, 16.647], [7.408, 5.432, 18.721], [1.048, 5.441, 15.891], [4.562, 8.366, 16.794]]}, "run_times": ["melt and quench of 2 cells with the learned potential PET-MAD, 64 runs (156 atoms): 2,062 to 5,764 s each on 4 vCPUs (AMD EPYC, Intel Xeon).", "r²SCAN relaxation, 125 runs (156 atoms): 145 to 1,074 s each on 16 vCPUs (AMD EPYC, Intel Xeon).", "HSE06 single point, 4 runs (156 atoms): 440 to 993 s each on 16 vCPUs (AMD EPYC, Intel Xeon)."]}